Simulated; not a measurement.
{"fragment": "SiIOC(CH3)(CHC(CH3)(O))", "formula": "SiC5H7O2I", "face": "MnP-type RhSi(011)", "about": "Part of a network of reactions for the thermal atomic layer deposition of RhSi on itself. The slab was cut from the crystal at rev-vdW-DF2's lattice (a = 5.570, b = 3.107, c = 6.393 Å), and is 7.0 Å thick, with its lowest 50% of atoms held and Si outermost. In rev-vdW-DF2 it had the lowest surface energy of 38 endings of 9 low-index faces that aren't polar, each in its smallest cell, at chemical potentials midway between those of the film's equilibria with its two neighbouring solids. In rev-vdW-DF2's tests of this slab with Cl, CO and an adatom, a finer k-mesh than the energies' moved an energy of adsorption by up to 0.02 eV (1.2%), and more held layers by 0.05 eV (3.8%), where the percentages are of those energies' mean size. The film is taken to be this form of the crystal, though it may grow in another, or be amorphous.", "method": "Plane-wave PAW DFT. rev-vdW-DF2 made the structures and vibrations, from starts that learned potentials proposed, and r²SCAN+rVV10, optB88-vdW and RPBE are single points on those structures. optB88-vdW is close kin to rev-vdW-DF2, so their agreement shows little, and RPBE has no dispersion, so it binds large fragments too weakly. A star marks what is adsorbed. Each fragment is alone in its cell on a clean face, where a film that grows is crowded and rough. Energies are electronic, with no zero-point energy unless they say so. The slab is Rh48Si48, with its lowest 48 atoms held, in a cell of 1.58 nm² by 25 Å, with a dipole correction. Its k-mesh is 2×2 shifted for structures and 2×2 shifted for energies, which are extrapolated from a Gaussian smearing of 0.2 eV. Each energy had a search for lower electronic states. rev-vdW-DF2's also tested for a magnet, and the other methods have spin only where it found one. Free molecules and solids were relaxed in rev-vdW-DF2 too, in cells and meshes of their own, and each method has one cutoff for them and the slab. Atoms count as bonded within 1.22 times the sum of their covalent radii plus 0.1 Å, and hollows of different stacking aren't told apart. Wavenumbers are with the slab held still, so by the reduced mass the stretch of a bond to one of its atoms is too low, by up to about half where that atom is much the lighter.", "search": "The learned potential PET-MAD relaxed 112 starts, which were made by docking it at random sites. It then tried 96 changes to the lowest. Another learned potential relaxed 144 more starts. DFT relaxed 5 of the proposed structures.", "known_errors": ["Against 9 binding energies of H, O and small molecules on Ru, Rh and Ir, derived from measurements, the mean absolute error was 0.33 eV (29% of the mean size) in rev-vdW-DF2, 0.49 (43%) in r²SCAN+rVV10, 0.33 (29%) in optB88-vdW and 0.29 (25%) in RPBE. In rev-vdW-DF2, all of them were too strong. RPBE's error is mostly that of NH₃ and two alkanes, which it binds too weakly or not at all. In rev-vdW-DF2, 7 differences between them of over 0.2 eV (0.61 on average) were 25% off, and 100% had the right sign. So rev-vdW-DF2 missed our pass mark (0.2 eV and 25%, with differences under 50% off and 85% right in sign). Trends between faces are barely tested. No measured case had a halogen, a precursor or a large ligand, or was on Mo or a compound.", "A random 75 early fragments were searched again, about three times as hard and from another seed. In rev-vdW-DF2 that found a state over 0.1 eV lower (3% of a mean formation energy) in 6 of them, by at most 0.8 eV. The larger ones among them had had about 50 to 65 starts on PET-MAD, where later ones have 112."], "first_starts_that_became_something_else_on_PET-MAD": {"SiOC(CH3)(CHC(CH3)(O))* + I*": 12, "cyclo[C(CH3)CHC(CH3)OSiIO]*": 12, "[CH3][C]([O])[CH]1[C]2([CH3])[O][Si]12[I]*": 1, "cyclo[C(CH3)(CHC(CH3)(O))OSiI]*": 1}, "formation_energy_eV": {"reaction": "5 CH4(g) + 2 H2O(g) + SiH4(g) + HI(g) → SiIOC(CH3)(CHC(CH3)(O))* + 11 H2(g)", "rev-vdW-DF2": 1.01, "r²SCAN+rVV10": 1.42, "optB88-vdW": 0.85, "RPBE": 4.04, "range": "3.19 eV, 174% of their mean size (0.57 eV without RPBE)", "signs": "agree"}, "in_rev-vdW-DF2": {"bonded": "O to 1 Si; C to 1 Si; Si to 2 Rh; I to 1 Rh", "bonds_to_the_slab_Å": {"O6–Si(s)": [1.69], "C9–Si(s)": [1.97], "Si15–Rh(s)": [2.29, 2.4], "I16–Rh(s)": [2.98]}, "own_bonds_Å": {"C1–C5": 1.5, "C5–O6": 1.38, "C5–C7": 1.36, "C7–C9": 1.51, "C9–C10": 1.52, "C9–O14": 1.46, "O14–Si15": 1.65, "Si15–I16": 2.59}, "bader_charge_e": -0.83, "bader_charges_e": {"C1": 0.03, "C5": 0.49, "O6": -1.36, "C7": -0.05, "C9": -0.11, "C10": 0.04, "O14": -1.31, "Si15": 1.65, "I16": -0.32}, "work_function_eV": {"clean": 4.84, "with_it": 4.64}, "d_band_centre_of_the_bonded_atoms_when_clean_eV": -2.07, "largest_move_of_a_slab_atom_Å": 0.23, "poses_and_their_eV_above_it_on_the_structures_mesh": [["O to 1 Si; C to 1 Si; Si to 2 Rh; I to 1 Rh", 0.0], ["O to 1 Si; C to 1 Si; Si to 2 Rh; I to 1 Si", 0.04], ["O to 1 Si; C to 1 Si; Si to 2 Rh and 2 Si; I to 1 Si", 0.26], ["O to 1 Si; C to 1 Si; Si to 2 Rh; I to 1 Si", 0.44], ["O to 1 Si; C to 1 Rh; C to 1 Si; Si to 2 Rh; I to 1 Si", 0.5]], "structure_Å": "C1 0.00 0.00 2.89; H2 -0.95 -0.42 3.26; H3 -0.22 0.73 2.09; H4 0.50 0.55 3.70; C5 0.92 -1.07 2.38; O6 2.10 -0.55 1.89; C7 0.64 -2.39 2.49; H8 -0.35 -2.62 2.89; C9 1.45 -3.62 2.15; C10 1.01 -4.82 2.97; H11 -0.06 -5.03 2.82; H12 1.18 -4.63 4.05; H13 1.58 -5.71 2.67; O14 2.87 -3.42 2.41; Si15 3.93 -3.14 1.18; I16 5.40 -1.28 2.22; Si(s) 2.34 -0.46 0.22; Si(s) 1.06 -3.81 0.23; Rh(s) 2.99 -2.63 -0.85; Rh(s) 5.01 -4.57 -0.41; Rh(s) 4.67 -0.17 -0.45"}, "run_times": ["a search for a fragment's poses with the learned potential PET-MAD (112 atoms): 1,337 s on 16 vCPUs (Intel Xeon).", "relaxations with a learned potential, and not DFT (112 atoms): 26 s on one shared H100.", "rev-vdW-DF2 relaxation of a slab, 6 runs (96 to 112 atoms): 34 to 466 s each on 16 vCPUs (AMD EPYC, Intel Xeon).", "rev-vdW-DF2 single point on a slab, with a search for lower electronic states, 4 runs (96 to 112 atoms): 30 to 392 s each on 16 vCPUs (AMD EPYC).", "r²SCAN+rVV10 single point on a slab, with a search for lower electronic states, 2 runs (96 to 112 atoms): 138 to 794 s each on 16 vCPUs (AMD EPYC, Intel Xeon).", "optB88-vdW single point on a slab, with a search for lower electronic states, 2 runs (96 to 112 atoms): 26 to 70 s each on 16 vCPUs (AMD EPYC, Intel Xeon).", "RPBE single point on a slab, with a search for lower electronic states, 2 runs (96 to 112 atoms): 19 to 44 s each on 16 vCPUs (AMD EPYC).", "rev-vdW-DF2 force constants of an adsorbate by finite differences in the DFT code, 3 runs (112 atoms): 636 to 1,039 s each on 16 vCPUs (AMD EPYC, Intel Xeon)."]}